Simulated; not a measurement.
{"formula": "K2ZrSi3O9·H2O", "space_group": "P2_12_12_1", "property": "spin–orbit splittings at the band edges", "method": {"name": "r²SCAN with spin–orbit coupling", "program": "dft", "known_error": "In our tests on 11 semiconductors with no atom heavier than tellurium, r²SCAN's split-off energies were typically 5% under the measured ones (in Carrier and Wei, arXiv:cond-mat/0403409), while its gaps are usually too narrow, and its spin splittings have had only one test against measurement (Sakano et al., arXiv:1205.3005)."}, "notes": ["The bands, and so the gap, were made self-consistent with spin–orbit coupling, with no atom moved.", "Coordinates of k are in the reciprocal axes of the conventional cell.", "The remaining notes are on the crystal's structure and ground state.", "The gap in r²SCAN is typically 20 to 30% too narrow, by our tests."], "structure": {"cell": {"a": 7.187, "b": 10.27, "c": 13.339}, "sites": [["K", "4a", 0.134, 0.2183, 0.3682], ["K", "4a", 0.2155, 0.072, 0.0778], ["Zr", "4a", 0.2387, 0.5507, 0.2922], ["H", "4a", 0.0394, 0.1545, 0.6193], ["H", "4a", 0.1709, 0.2683, 0.593], ["Si", "4a", -0.0006, 0.177, 0.8282], ["Si", "4a", 0.0875, 0.865, 0.3344], ["Si", "4a", 0.2275, 0.4693, 0.0498], ["O", "4a", 0.0066, 0.9463, 0.2409], ["O", "4a", 0.0131, 0.414, 0.0609], ["O", "4a", 0.0365, 0.3302, 0.8157], ["O", "4a", 0.0638, 0.7107, 0.3166], ["O", "4a", 0.097, 0.616, 0.7702], ["O", "4a", 0.1289, 0.1828, 0.5684], ["O", "4a", 0.1372, 0.656, 0.575], ["O", "4a", 0.1931, 0.0993, 0.8549], ["O", "4a", 0.226, 0.4824, 0.4387], ["O", "4a", 0.2459, 0.4196, 0.6347]], "relaxed_in": "r²SCAN", "starting_structure": "a calculated one from the Materials Project"}, "values": {"r²SCAN_gap_without_the_coupling_eV": 5.73, "r²SCAN_gap_with_the_coupling_eV": 5.73, "valence_top_at": "near k = (0.46, 0, 0)", "conduction_bottom_at": "Γ", "valence_spin_splitting_meV": 0, "conduction_spin_splitting_meV": 0, "conduction_spin_splitting_coefficient_α_eV_Å": "under 0.05"}, "ground_state": {"method": "r²SCAN", "program": "dft", "energy_above_hull_meV_per_atom": 0, "magnetic_order": "none"}, "notes_on_the_results": {"notes": ["Without the coupling, neither edge is a threefold level that lies clear of the other bands, so no split-off energy is given.", "Spins at the valence edge: the band's two branches lie within 1 meV of each other. The edge lies 0.036 Å⁻¹ from the zone-boundary point k = (0.5, 0, 0), where time reversal makes them meet, and 2.3 meV higher than the band there. That is more than the splitting, so the edge has been moved by something else, and no linear coefficient describes it.", "Spins at the conduction edge: the band's two branches lie within 1 meV of each other. Near Γ they have no splitting that is linear in k, or one with a coefficient under 0.05 eV Å."]}, "run_times": {"this_property": ["r²SCAN+SOC single point with band energies (72 atoms, 12 k-points, with a search for the band edges over many further k-points): 9.7 min on 16 vCPUs (AMD EPYC)."]}}